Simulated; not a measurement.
{"formula": "Co(O2)F4", "space_group": "P-1", "property": "Bader charges", "method": {"name": "r²SCAN+U+rVV10 (U = 2.3 eV on Co), with Bader's analysis of the density", "program": "our DFT code", "known_error": "In our tests on over 100 crystals, our DFT code's and VASP's mean charges of an element differed by 0.01 e in the median, and by about 0.3 e at most, in perchlorates, where our DFT code's match a calculation with all the electrons."}, "notes": ["Sites are numbered by element in the order of the structure's list, and are given only where an element's atoms differ by 0.05 e or more.", "A Bader charge is not an oxidation state: in a salt it's usually smaller, and in an alloy it also counts how the atoms share the space.", "Our own script averages the atoms' charges, and gives any maximum of the density on a bond between two like atoms of a non-metal or metalloid to those atoms.", "Electrons between the atoms, as in an electride, count as an atom's unless the density has a maximum there.", "The remaining notes are on the crystal's structure and ground state.", "r²SCAN+U+rVV10 can choose the wrong magnetic order, or give one to a crystal that really has none."], "caution": "The crystal's structure or ground state is in some doubt; see the notes after the results.", "values": {"mean_charges_e": {"Co": 2.0, "O": 0.2, "F": -0.6}, "charges_of_unlike_sites_e": {"F1": -0.55, "F2": -0.65}, "mean_basin_volumes_Å3": {"Co": 7.1, "O": 11.9, "F": 13.8}}, "structure": {"cell": {"a": 3.004, "b": 4.834, "c": 6.182, "alpha": 90.49, "beta": 96.51, "gamma": 104.91}, "sites": [["Co", "1a", 0, 0, 0], ["O", "2i", 0.4122, 0.3828, 0.4696], ["F", "2i", 0.0024, 0.1494, 0.7422], ["F", "2i", 0.3746, 0.7539, 0.9088]], "relaxed_in": "r²SCAN+U+rVV10 (U = 2.3 eV on Co)", "starting_structure": "a calculated one from the Alexandria database"}, "ground_state": {"method": "r²SCAN+U+rVV10", "program": "our DFT code", "energy_above_hull_meV_per_atom": 0, "magnetic_order": "antiferromagnetic", "kind_of_order_is_decided_in_this_method": false}, "notes_on_the_results": {"notes": ["The remaining notes are on the crystal's structure and ground state.", "The magnetic order is undecided, since the lowest states are too close to rank with confidence.", "The crystal's O₂ or O₃ groups have unpaired electrons, which r²SCAN+U+rVV10 spreads into a band. The superoxides of K, Rb and Cs are really insulators (Kováčik et al., 2012, arXiv:1206.1423), and this crystal may well be one too."]}, "run_times": {"this_property": ["Our DFT code, r²SCAN+U+rVV10 single point with Bader charges (14 atoms, 720 k-points, spin-polarised): 67 s on 16 vCPUs (AMD EPYC)."]}}